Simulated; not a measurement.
{"formula": "Cu2SnS3", "space_group": "Cc", "property": "relaxed structure and ground state", "method": {"name": "r²SCAN", "program": "ABINIT 10.8.3", "in_general": "The crystal is relaxed with density functional theory in ABINIT, a plane-wave PAW code, using r²SCAN, a meta-GGA functional, with spin. DFT starts from a learned potential's guess (PET-MAD or PET-OMat) where that lies near the starting structure, and from the starting structure too where the guess goes far. A few collinear magnetic orders are tried wherever a moment survives, and the relaxation keeps the starting symmetry unless such an order lowers it. All this is at 0 K, for perfectly ordered crystals, without zero-point energy, spin–orbit coupling, a Hubbard U or long-range dispersion forces. ABINIT's PAW files are the JTH set, which was made with PBE."}, "values": {"volume_Å3_per_atom": 20.04, "density_g_per_cm3": 4.72, "formation_energy_eV_per_atom": -0.424, "band_gap_eV": 0.0, "magnetic_order": "none"}, "structure": {"cell": {"a": 6.648, "b": 11.516, "c": 6.67, "beta": 109.64}, "sites": [["Cu", "4a", 0, 0.0811, 0], ["Cu", "4a", 0.0076, 0.2481, 0.4972], ["Sn", "4a", 0.0202, 0.4067, 0.0157], ["S", "4a", 0.3704, 0.0901, 0.1158], ["S", "4a", 0.3738, 0.261, 0.633], ["S", "4a", 0.4053, 0.415, 0.1347]], "relaxed_in": "r²SCAN", "starting_structure": "a measured one from the Crystallography Open Database", "before_relaxation": {"space_group": "Cc", "cell": {"a": 6.656, "b": 11.525, "c": 6.658, "beta": 109.51}, "sites": [["Cu", "4a", 0, 0.0832, 0], ["Cu", "4a", 0.0045, 0.2475, 0.4996], ["Sn", "4a", 0.007, 0.4147, 0.0023], ["S", "4a", 0.3563, 0.0905, 0.0967], ["S", "4a", 0.3751, 0.2679, 0.6327], ["S", "4a", 0.4043, 0.4104, 0.1094]]}}, "measured": ["Measured at an unlisted temperature: a = 6.656 Å, b = 11.525 Å, c = 6.658 Å and β = 109.51° (Kumar et al., Journal of Materials Chemistry A, 2021; COD 7246217). The relaxed volume is 0.1% smaller. In the measured cell, the relaxed fractional coordinates put every atom within 0.13 Å of its measured place."], "notes_on_the_results": {"notes": ["Relaxed Cu₂SnS₃: space group Cc, 12 atoms in the primitive cell, 20.04 Å³ per atom, 4.72 g/cm³", "Neighbours: Cu1 has 4 S (1 at 2.29, 2 at 2.30 and 1 at 2.32 Å) [CuS₄ tetrahedron, angles 103 to 115°]. Cu2 has 4 S (2 at 2.29, 1 at 2.30 and 1 at 2.33 Å) [CuS₄ tetrahedron, angles 107 to 114°]. Sn has 4 S (2 at 2.41, 1 at 2.51 and 1 at 2.52 Å) [SnS₄ tetrahedron, angles 103 to 115°]. S1 has 2 Cu at 2.32 and 2.33 Å and 2 Sn at 2.51 and 2.52 Å. S2 has 3 Cu (1 at 2.29 and 2 at 2.30 Å) and 1 Sn at 2.41 Å. S3 has 3 Cu (2 at 2.29 and 1 at 2.30 Å) and 1 Sn at 2.41 Å. The shortest Cu–Sn distance is 3.70 Å, Cu–Cu 3.79 Å and Sn–Sn 3.97 Å.", "Formation energy: −0.424 eV per atom, from fcc Cu (space group Fm-3m), grey Sn (space group Fd-3m) and orthorhombic S₈ (space group Fddd).", "Magnetism: no moments. No lower state came from starting with parallel spins.", "Band gap (r²SCAN): none, or under 0.05 eV, as the valence and conduction bands touch or nearly do. They are at most 0.03 eV apart, and the search goes no further. The density of states at the Fermi level, averaged over about 0.1 eV, is under 0.02 per eV per atom."]}, "run_times": {"this_calculation": ["ABINIT, r²SCAN single point, 5 runs (12 atoms): from 5.6 min (128 k-points) to 19 min (108 k-points, spin-polarised, light settings) on 16 vCPUs (Intel Xeon), summing to 48 min.", "The learned potential PET-OMat, finite-difference Hessian to precondition DFT's relaxation (12 atoms): 12 s on 4 vCPUs (AMD EPYC).", "ABINIT, r²SCAN relaxation (12 atoms, 84 k-points, 3 steps): 12 min on 16 vCPUs (Intel Xeon).", "ABINIT, r²SCAN single point with band energies (12 atoms, 192 k-points, bands at 661 k-points): 32 min on 16 vCPUs (Intel Xeon).", "Together these used 25 vCPU-hours."]}}